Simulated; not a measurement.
{"formula": "Y2Mo2O7", "space_group": "I4_1/a", "property": "vacancy", "of": {"defect": "Y vacancy", "charge": 0}, "method": {"name": "r²SCAN+U (U = 2.7 eV on Mo) supercell, relaxed in a fixed cell", "program": "dft"}, "notes": ["Those differ slightly, which adds to the error of any difference between the runs, and can by itself fail a check.", "Only the neutral defect was calculated, though in a crystal with a gap a charged one may cost less.", "The remaining notes are on the crystal's structure and ground state.", "The gap in r²SCAN+U may be too narrow, but a U on Mo or W can also open a gap in a crystal that is really a metal.", "r²SCAN+U can choose the wrong magnetic order, or give one to a crystal that really has none.", "With a U, an order of the d orbitals can distort a crystal far more than it really does."], "structure": {"origin_choice": 2, "cell": {"a": 7.288, "c": 10.278}, "sites": [["Y", "8c", 0, 0, 0], ["Mo", "8d", 0, 0, 0.5], ["O", "4a", 0, 0.25, 0.125], ["O", "8e", 0, 0.25, 0.4129], ["O", "16f", 0.2102, 0.0337, 0.6334]], "relaxed_in": "r²SCAN+U (U = 2.7 eV on Mo)", "starting_structure": "a measured one from the Crystallography Open Database"}, "values": {"formation_energy_with_its_atom_put_in_its_element_eV": null, "element_as": null, "change_of_net_moment_muB": null}, "ground_state": {"method": "r²SCAN+U", "program": "dft", "energy_above_hull_meV_per_atom": 0, "magnetic_order": "ferromagnetic"}, "notes_on_the_results": {"notes": ["Its energy isn't settled. It changes how the orbitals are filled over 5.1 Å away, so the supercell has left the crystal's state. In a supercell of 88 atoms that repeats every 10.3 Å, the calculation gave 8.01 eV for the vacancy, against hcp Y (space group P6_3/mmc, ferromagnetic in r²SCAN, unlike the real metal; the moments lower that metal by about 40 meV per Y atom). The cell's net moment changed by −3.00 μB. A lone vacancy's energy in this crystal may be very different, so nothing here counts as a value. A learned potential (PET-OMat) gave DFT its first guess. Two further starting structures for DFT had a new bond between two of the vacancy's anions. Those gave no clearly lower form.", "The remaining notes are on the crystal's structure and ground state.", "The crystal's relaxation began in space group Fd-3m with 22 atoms in the primitive cell, and didn't keep that symmetry.", "The gap depends on the magnetic order: on the k-points of the final runs in r²SCAN+U, an order with opposed spins at +9.6 meV per Mo has a gap about 0.3 eV wider than the given order's."]}, "run_times": {"this_property": ["The learned potential PET-OMat, relaxations of a supercell with a vacancy (87 atoms, 1 defect position): 1.7 min on 16 vCPUs (Intel Xeon).", "r²SCAN+U relaxation in a fixed cell, 8 runs (16 k-points, spin-polarised): from 6.3 min (88 atoms, 7 steps) to 21 min (87 atoms, 15 steps) on 16 vCPUs (AMD EPYC), summing to 1.7 h.", "r²SCAN+U single point (22 atoms, 4×4×4 k-mesh, spin-polarised): 20 s on 4 vCPUs (AMD EPYC).", "r²SCAN+U single point, 3 runs (spin-polarised): from 13 s (22 atoms, 144 k-points) to 6.1 min (87 atoms, 36 k-points) on 16 vCPUs (AMD EPYC), summing to 11 min.", "r²SCAN+U relaxation in a fixed cell (87 atoms, 16 k-points, spin-polarised, 23 steps): 1.9 h on 16 vCPUs (AMD EPYC).", "r²SCAN+U relaxation in a fixed cell, with its SCF unconverged (87 atoms, 16 k-points, spin-polarised): 30 min on 16 vCPUs (AMD EPYC).", "Together these used 69 vCPU-hours.", "Its runs, timed or not, include those on the perfect crystal, but not any shared ones behind its element's energy."]}}